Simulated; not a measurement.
{"formula": "LaNiSn2", "space_group": "Cmcm", "property": "surface energy and work function", "of": {"face": "(0 0 1)", "termination": "LaNiSn2, with LaNiSn2 at 2.27 Å beneath it as cut"}, "method": {"name": "r²SCAN on a slab", "program": "dft", "known_error": "In our r²SCAN tests, work functions were 0.2 eV too low on average and up to 0.7 (37 faces of 16 crystals), and five elements' mean surface energies within 21% of measurement; compounds' are untested."}, "notes": ["The slab has no spin, so any moment that Ni would take up at the face is left out.", "The surface stress is rough: in our test on one face of a metal, it went from 0.8 to 1.9 N/m with the mesh and the thickness.", "The cut breaks 14.5 La–Sn (3.41 to 3.44 Å), 9.7 La–Ni (3.48 Å), 4.8 Ni–Sn (2.58 Å) and 2.4 Sn–Sn (2.85 Å) bonds per nm², for the two new faces together.", "The slab is bare and stoichiometric. A learned potential (PET-OMat) chose its cut and starting positions, from which r²SCAN relaxed it. A reconstruction may have been missed, and no other thickness was tried.", "The values leave out spin–orbit coupling."], "structure": {"cell": {"a": 4.529, "b": 18.294, "c": 4.548}, "sites": [["La", "4c", 0, 0.1097, 0.25], ["Ni", "4c", 0, 0.3173, 0.25], ["Sn", "4c", 0, 0.453, 0.25], ["Sn", "4c", 0, 0.7496, 0.25]], "relaxed_in": "r²SCAN", "starting_structure": "a calculated one from the Materials Project", "slab": {"atoms": 24, "thickness_A": 13.6, "surface_cell": {"a": 4.53, "b": 9.42, "gamma": 103.9}}}, "values": {"surface_energy_J_per_m2": 0.92, "work_function_eV": 3.99, "tensile_surface_stress_averaged_over_directions_N_per_m": 2.1, "outer_atoms_move_out_from_slab_middle_A": {"La": -0.12, "Ni": -0.21, "Sn": 0.17}}, "ground_state": {"method": "r²SCAN", "program": "dft", "energy_above_hull_meV_per_atom": 0, "magnetic_order": "none"}, "run_times": {"this_property": ["The learned potential PET-OMat, first guess at the structure, which DFT may not use (8 atoms): 9 s on 4 vCPUs (Intel Xeon).", "The learned potential PET-OMat, screening and relaxations of candidate slabs, 3 runs (at most 112 atoms): from 28 s (1 face) to 2.5 min (13 faces) on 16 vCPUs (Intel Xeon), summing to 3.6 min.", "r²SCAN relaxation in a fixed cell, 3 runs (cell with vacuum): from 28 s (16 atoms, 64 k-points, 5 steps) to 72 s (32 atoms, 24 k-points, 5 steps) on 16 vCPUs (AMD EPYC), summing to 2.8 min.", "r²SCAN single point, 6 runs: from 25 s (8 atoms, 1,080 k-points) to 89 s (32 atoms, 54 k-points, cell with vacuum) on 16 vCPUs (AMD EPYC), summing to 4.8 min.", "Together these used 3.0 vCPU-hours.", "These runs were for 3 cuts of its faces together."]}}